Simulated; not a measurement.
{"material": "amorphous Si₀.₈Ba₀.₂O₁.₈ on 4H-SiC", "family": "amorphous insulators on GaN and silicon carbide", "design": {"channel": "4H-SiC", "host": "Si", "guest": "Ba", "share": 0.2, "nitrogen": 0}, "what": "band alignment of amorphous Si₀.₈Ba₀.₂O₁.₈ on 4H-SiC(0001)", "method": "The line-up is the mean of 10 stacks in r²SCAN, and the insulator's edges are the median of 6 vibrating cells in dielectric-dependent PBE0. All were quenched with the learned potential PET-MAD. The channel's edges are HSE06's, with spin–orbit coupling. The code is our DFT code, but for the channel's lattice and spin–orbit shift and the permittivity, which are VASP's. The interfaces are abrupt, with no interlayer. A stack has a gap if r²SCAN gives it over 0.3 eV at its one k-point. The others are averaged in, and the barriers are unsound if they are the majority. The optical permittivity is from r²SCAN in VASP.", "check_against_measurements": {"summary": "Barriers for holes were compared with 18 photoemission values from three groups, mostly of simple oxides on GaN. A change of insulator within one group's values was 0.63 eV off, against 1.03 eV for predicting no change, but among the metal oxides alone it was hardly better than predicting no change. Barriers for electrons failed the same check (1.6 eV off, no better than no change), and oxynitrides, the interface's own dipole and the other properties are unchecked.", "properties": {"barrier for holes": {"bar": "missed, with an error in a change of 0.63 eV, where 0.5 was allowed and predicting no change gives 1.03", "least_change_taken_as_resolved": "0.65 eV"}}, "failed": {"barrier for electrons": "an error in a change of 1.63 eV, against a bar of 0.50 and 1.60 for predicting no change"}}, "known_limit": "Against 12 measured cases on GaN and SiC, ten of this method's conduction edges were within about 0.8 eV, as often high as low. MgO's was about 3 eV too low, and that of an oxide of Al and Ti 1.5 eV too high. So a change in the barrier for electrons between insulators was no better than predicting none.", "caveats": ["By our own rule, a cell is partly crystallised if its cations' strongest Bragg peak is over half a perfect crystal's. Glassy ones have 0.15 to 0.4 of it, and some lie between.", "The hybrid's gaps of these glasses can miss those of real films by about 2 eV either way. Silica's is 9.9 eV against a measured 8.9 (Afanas'ev and Stesmans, 2000), and MgO's barriers on GaN are 2.3 eV for holes and 0.1 for electrons, against a measured 1.2 and 2.8 (Supardan and colleagues, 2019)."], "against_photoemission": "This very pair wasn't compared. In the check's SiO₂ on 4H-SiC, the insulator's conduction edge over the channel's valence edge is 0.13 eV above one group's measured value, and the barrier for holes is 0.88 eV above one group's measured value. This design may miss by another amount.", "percent_of_stacks_with_a_gap": 100.0, "channel_gap_ev": 3.137, "values": {"electron_barrier_ev": 2.246, "hole_barrier_ev": 2.47, "insulator_gap_ev": 7.852, "density_g_cm3": 2.911, "optical_permittivity": 2.315}, "standard_errors_of_sampling": {"electron_barrier_ev": 0.161, "hole_barrier_ev": 0.192, "insulator_gap_ev": 0.144, "density_g_cm3": 0.034, "optical_permittivity": 0.015}, "partly_crystallised_but_counted_with_the_rest": {"stacks": "0 of 10", "cells_of_the_glass": "0 of 6"}, "definitions": "The barrier for holes is the channel's valence edge less the insulator's, and that for electrons is the insulator's conduction edge less the channel's. By our own rule, the glass's valence edge passes over one filled level for every 20 anions, which in oxides usually puts it 0.2 to 0.7 eV under the highest, and with nitrogen can put it further. Its conduction edge passes over up to as many empty levels that are spread over fewer than ten atoms.", "run_times": ["r²SCAN and HSE06 on the channel's crystal in our DFT code (8 atoms): 8 s on 16 vCPUs (Intel Xeon).", "melt, quench and vibrations of the glass with PET-MAD, 6 runs (112 atoms): 2,638 to 3,218 s each on 4 vCPUs (AMD EPYC).", "r²SCAN relaxation of the glass in our DFT code, 6 runs (112 atoms): 131 to 828 s each on 16 vCPUs (AMD EPYC, Intel Xeon).", "levels of the glass in our DFT code, once with HSE06 and twice with dielectric-dependent PBE0, 6 runs (112 atoms): 359 to 433 s each on 16 vCPUs (AMD EPYC).", "melt and quench of the insulator on the channel with PET-MAD, 10 runs (278 atoms): 1,139 to 3,439 s each on 16 vCPUs (AMD EPYC, Intel Xeon).", "r²SCAN relaxation of the stack in our DFT code, 10 runs (374 atoms): 170 to 473 s each on 16 vCPUs (Intel Xeon)."]}